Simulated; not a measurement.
{"step": "NiCp(NO)* + H* → Ni(NO)* + CpH*", "abbreviations": {"CpH": "cyclopentadiene, C5H6", "Cp": "cyclopentadienyl, C5H5"}, "face": "Ni(111)", "about": "Part of a network of reactions for the thermal atomic layer deposition of Ni on itself. The slab was cut from the crystal at rev-vdW-DF2's lattice (a = 3.497 Å), and is 6.1 Å thick, with its lowest 50% of atoms held. It's a magnet in rev-vdW-DF2, with up to 0.7 μB on an atom, and the learned potentials that proposed its structures take no spin. In rev-vdW-DF2's tests of this slab with Cl, CO and an adatom, a finer k-mesh than the energies' moved an energy of adsorption by up to 0.01 eV (0.8%), a wider cell (where the site was the same) by 0.007 eV (0.4%), and more held layers by 0.01 eV (0.6%), where the percentages are of those energies' mean size. r²SCAN+rVV10 makes the clean slab a stronger magnet than rev-vdW-DF2 does (0.81 μB an atom against 0.65), and can stand apart on it: counted from CH₄ and H₂, it puts a C atom 0.48 eV higher, against at most 0.13 on the pure metals without spin.", "method": "Plane-wave PAW DFT in our DFT code. rev-vdW-DF2 made the structures and vibrations, from starts that learned potentials proposed, and r²SCAN+rVV10, optB88-vdW and RPBE are single points on those structures. optB88-vdW is close kin to rev-vdW-DF2, so their agreement shows little, and RPBE has no dispersion, so it binds large fragments too weakly. A star marks what is adsorbed. Each fragment is alone in its cell on a clean face, where a film that grows is crowded and rough. Energies are electronic, with no zero-point energy unless they say so. The slab is Ni64, with its lowest 32 atoms held, in a cell of 0.85 nm² by 25 Å, with a dipole correction. Its k-mesh is 2×2 shifted for structures and 3×3 shifted for energies, which are extrapolated from a Gaussian smearing of 0.2 eV. Each energy had a search for lower electronic states. rev-vdW-DF2's also tested for a magnet, and the other methods have spin only where it found one. Wavenumbers are with the slab held still, so by the reduced mass the stretch of a bond to one of its atoms is too low, by up to about half where that atom is much the lighter. Reactants and products are each at their lowest found, and apart, from runs that aren't among those timed here. For a metal complex that any cycle doses, a whole silane, H2, O2, O3 and N2O, that is only among the forms in which it lands from the gas. Atoms count as bonded within 1.22 times the sum of their covalent radii plus 0.1 Å, and hollows of different stacking aren't told apart.", "search": "The learned potential PET-MAD began 64 scans, and refined the lowest. Another learned potential climbed from 32 copies of the lowest tops. DFT tried 3 of the lowest paths, and a lower one may exist. Moves between sites and conformers are taken to be faster than the step. One calculator jumped between all these structures, which is the likely cause of any warning on its trajectory's energy.", "known_errors": ["Against 15 barriers of small molecules on Ru, Rh, Ir and NiAl, derived from measurements (three are those of functionals that match molecular beams, one of them RPBE), the mean absolute error was 0.41 eV (46% of the mean size) in rev-vdW-DF2, 0.50 (55%) in r²SCAN+rVV10, 0.35 (39%) in optB88-vdW and 0.16 (18%) in RPBE. On average rev-vdW-DF2 put the 7 from the gas 0.56 eV (77%) too low, the 5 splittings on the surface 0.29 eV (31%) too low and the 3 recombinations 0.28 eV (22%) too high. In rev-vdW-DF2, 29 differences between them of over 0.2 eV (0.87 on average) were 58% off, and 86% had the right sign. So rev-vdW-DF2 missed our pass mark (0.2 eV and 25%, with differences under 50% off and 85% right in sign). RPBE met it. Trends between faces are barely tested. No measured case had a halogen, a precursor or a large ligand, or was on Mo or a silicide.", "In all 26 whole reactions that were checked against tabulated enthalpies (of metal halides, carbonyls and RuO₄), all four methods put the way from the gaseous precursor to the film too far uphill, by a mean 1.6 to 1.9 eV a molecule (47% to 57% of the mean size). Their spread doesn't show this error, and how it's shared among the steps is unknown.", "A random 162 steps were searched again on PET-MAD alone, about three times as hard and from another seed. In rev-vdW-DF2 its top was over 0.1 eV lower (about 14% of a typical barrier) in 24, and that much higher in 11. Only 10 of the lower ones were converged saddles that lead to the products, and those were at most 0.5 eV lower.", "As a test of the program alone, VASP made r²SCAN+rVV10 single points on the same structures for 1099 steps of smaller fragments without spin. Its barriers differed from our DFT code's by a mean 0.004 eV (0.6% of their mean size), and by at most 0.03."], "outcome": "On the lowest proposed path DFT couldn't converge this step's saddle, so the barrier is only an estimate, which may be too high or too low. The top is no stationary point: DFT relaxed it with its reacting coordinates held where PET-MAD's path was highest, and with springs on any other bond within the adsorbate that was about to part. ", "reaction_energy_eV": {"rev-vdW-DF2": 0.53, "r²SCAN+rVV10": 0.68, "optB88-vdW": 0.57, "RPBE": 0.97, "range": "0.44 eV, 64% of their mean size (0.15 eV without RPBE)", "signs": "agree"}, "in_rev-vdW-DF2": {"apart": {"NiCp(NO)*": "Ni to 3 Ni; N to 2 Ni; O to 1 Ni", "H*": "H to 3 Ni", "Ni(NO)*": "Ni to 3 Ni; N to 3 Ni", "CpH*": "C to 1 Ni (×4)"}, "at_the_top": {"bonds_to_the_slab_Å": {"Ni1–Ni(s)": [2.29, 2.34, 2.52], "C2–Ni(s)": [2.03], "C4–Ni(s)": [2.1], "C6–Ni(s)": [2.02], "C10–Ni(s)": [2.09], "N12–Ni(s)": [1.86, 1.89], "O13–Ni(s)": [2.04]}, "own_bonds_Å": {"C2–C4": 1.44, "C4–C6": 1.46, "C6–C8": 1.53, "C2–C10": 1.46, "C8–C10": 1.54, "Ni1–N12": 1.82, "N12–O13": 1.3}, "bader_charge_e": -0.88, "bader_charges_e": {"Ni1": 0.25, "C2": -0.12, "C4": -0.12, "C6": -0.13, "C8": -0.03, "C10": -0.16, "N12": -0.32, "O13": -0.52}, "work_function_eV": {"clean": 5.33, "with_it": 4.19}, "d_band_centre_of_the_bonded_atoms_when_clean_eV": -1.46, "moment_of_the_cell_μB": {"clean": 41.45, "with_it": 38.91}, "largest_move_of_a_slab_atom_Å": 0.21, "wavenumbers_cm-1": "67 87 100 111 128 172 187 199 219 292 307 314 376 408 538 549 656 714 760 778 833 856 879 925 929 963 1003 1017 1071 1098 1173 1212 1253 1307 1319 1407 2660 2835 2990 3005 3036 3065", "structure_Å": "Ni1 0.00 0.00 1.83; C2 4.12 4.36 2.03; H3 5.07 4.79 2.35; C4 2.88 5.10 2.01; H5 2.80 6.16 2.29; C6 1.75 4.18 2.03; H7 0.83 4.49 2.54; C8 2.35 2.82 2.38; H9 2.29 2.68 3.48; C10 3.84 2.93 2.00; H11 4.54 2.25 2.51; N12 -0.98 1.48 1.43; O13 -2.01 2.02 2.00; H14 1.80 1.93 1.97; Ni(s) 1.22 0.29 -0.09; Ni(s) -0.07 -1.76 0.02; Ni(s) -1.40 0.34 -0.01; Ni(s) 3.63 4.69 0.09; Ni(s) 1.14 4.56 0.14; Ni(s) 4.74 2.48 0.18; Ni(s) -0.13 2.43 0.07; Ni(s) -2.68 2.51 0.13"}}, "notes_on_the_results": {"doubts": ["Ni(NO)* has a ligand that touches its Ni only by another atom than the usual N, which is 2.47 Å away."]}, "run_times": ["a search for a fragment's poses with the learned potential PET-MAD (77 atoms): 832 s on 16 vCPUs (AMD EPYC).", "a search for a step's saddles with the learned potential PET-MAD (78 atoms): 6,132 s on 16 vCPUs (Intel Xeon).", "rev-vdW-DF2 search for a saddle and its ends in our DFT code, with the learned potential PET-MAD choosing the steps (78 atoms): 28,969 s on 16 vCPUs (Intel Xeon).", "rev-vdW-DF2 relaxation of a slab in our DFT code (64 atoms): 78 s on 16 vCPUs (AMD EPYC).", "rev-vdW-DF2 single point on a slab in our DFT code, with a search for lower electronic states, 3 runs (64 to 78 atoms): 123 to 542 s each on 16 vCPUs (AMD EPYC, Intel Xeon).", "r²SCAN+rVV10 single point on a slab in our DFT code, with a search for lower electronic states, 2 runs (64 to 78 atoms): 859 to 1,253 s each on 16 vCPUs (AMD EPYC, Intel Xeon).", "optB88-vdW single point on a slab in our DFT code, with a search for lower electronic states, 2 runs (64 to 78 atoms): 226 to 463 s each on 16 vCPUs (AMD EPYC, Intel Xeon).", "RPBE single point on a slab in our DFT code, with a search for lower electronic states, 2 runs (64 to 78 atoms): 187 to 234 s each on 16 vCPUs (AMD EPYC, Intel Xeon).", "searches for saddles and their ends with a learned potential, and not DFT (78 atoms): 21 s on one shared H100.", "rev-vdW-DF2 force constants of an adsorbate by finite differences in our DFT code, 3 runs (78 atoms): 756 to 1,412 s each on 16 vCPUs (AMD EPYC, Intel Xeon)."]}